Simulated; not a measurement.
{"formula": "La2IrCuGe4", "space_group": "Amm2", "property": "optical response and colour of a metal", "method": {"name": "r²SCAN", "program": "dft", "known_error": "In our tests on 21 metals, its reflectance near 633 nm missed the measured one by 4 percentage points in the median, but by 19 to 28 in copper, TiN and AuAl₂, and in an earlier test by 38 in VN."}, "notes": ["The spectrum is that of independent particles, without local fields or spin–orbit coupling. The free electrons' damping isn't calculated, but taken as 0.1 eV. The transitions between bands are smeared by 0.1 eV, and their lifetimes, which would smooth peaks and dips, are left out.", "A reflectance is a flat surface's at normal incidence, and the colour is that of its mirror reflection in daylight. They and ε are means over polarisations. The film is free-standing and has that mean ε, and the sunlight is AM1.5G. The sphere is far smaller than the wavelength, and a value for a range is a mean over photon energy.", "r²SCAN misplaces the f levels of La, so the transitions from or to them are unreliable.", "The lowest plasmon is taken as the first energy at which ε₁ rises through zero with an ε₂ under 2, or under 5 if that zero is sharp. The strongest peak of energy loss can lie far higher. Over 8 eV ε₁ often grazes zero, so the plasmon can be many eV wide, and another zero could have counted. Its energy hasn't been tested against measurement."], "values": {"unscreened_plasma_energy_of_free_electrons_eV": 3.46, "least_unscreened_plasma_energy_over_polarisations_eV": 2.08, "polarisation_of_plasmon_and_onset": "along b", "lowest_plasmon_eV": 15.27, "interband_onset_eV": null, "reflectance_percent": {"450 nm": 44, "550 nm": 48, "633 nm": 51, "650 nm": 52}, "permittivity_at_633_nm": {"ε1": -0.14, "ε2": 16}, "interband_ε2": {"0.5 eV": 60, "0.75 eV": 53, "1 eV": 34, "1.25 eV": 25, "1.5 eV": 23, "2 eV": 15, "3 eV": 13, "5 eV": 9.5}, "plasmonic_quality_−ε1/ε2_at_633_nm": 0.01, "colour_CIELAB": {"L*": 75, "a*": 1, "b*": 3, "C*": 4}, "sunlight_absorbed_by_an_opaque_piece_percent": 45, "daylight_through_a_10_nm_film_percent": 30, "width_of_hyperbolic_range_eV": 0.0, "absorption_of_a_small_sphere_in_water_um2_per_um3": {"400 to 700 nm": 16, "700 to 1350 nm": 5.8}, "mean_interband_ε2_from_800_to_2500_nm": 38}, "structure": {"cell": {"a": 4.355, "b": 4.397, "c": 17.156}, "sites": [["La", "2a", 0, 0, 0], ["La", "2b", 0.5, 0, 0.219], ["Ir", "2a", 0, 0, 0.7946], ["Cu", "2b", 0.5, 0, 0.4369], ["Ge", "2a", 0, 0, 0.3637], ["Ge", "2a", 0, 0, 0.6534], ["Ge", "2b", 0.5, 0, 0.5752], ["Ge", "2b", 0.5, 0, 0.8639]], "relaxed_in": "r²SCAN", "starting_structure": "a calculated one from the Open Quantum Materials Database"}, "ground_state": {"method": "r²SCAN", "program": "dft", "energy_above_hull_meV_per_atom": 1, "magnetic_order": "none"}, "notes_on_the_results": {"notes": ["The free electrons' plasma energy is 3.46 eV (4.0 along a, 4.0 along b and 2.1 along c). The plasmon is given for light polarised along b, where the crystal conducts best. That polarisation's ε₁ first rises through zero at 1.37 eV, but with an ε₂ of 19 that is too damped to count as a plasmon. The lowest zero that is sharp, or has little loss, is the plasmon at 15.27 eV.", "Up to 8 eV, the mean ε₂ of the transitions between bands has a local peak of 61 at 0.5 eV. For light polarised along b, the ε₂ of the transitions between bands is already over 1 at 0.3 eV, the lowest energy that is looked at, so no onset is given. A clear window, in which it stays under 1 just above the plasmon, is looked for only where the plasmon lies under 5 eV.", "At 633 nm, by axis, ε is −3.8 + 15i along a, 0.66 + 15i along b and 2.7 + 18i along c. Depending on the polarisation, it reflects 54% along a, 48% along b and 50% along c, a contrast of 6 points.", "The absorption of a small sphere of it in water has no strong, clear peak between 0.5 and 5 eV, but rises to 52 μm² per μm³ by 5 eV. The sphere's plasmon needs ε₁ near −3.5 and a small ε₂.", "From 0.3 eV, the lowest energy that is looked at, to 2.63 eV, ε₁ is negative for one polarisation and positive for another, and that is the widest of several such stretches. But to count as hyperbolic it has to be larger in size than ε₂ in both, and no such range is 0.05 eV wide. Within that stretch it comes nearest at 0.31 eV, where ε is −49 + 104i along a, −98 + 99i along b and 40 + 67i along c."]}, "run_times": {"this_property": ["r²SCAN single point with independent-particle optics (8 atoms, 384 k-points, 77 empty bands, k·p interpolation between the k-points): 41 min on 4 vCPUs (AMD EPYC)."]}}